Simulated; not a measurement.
{"formula": "Mn2Ge", "space_group": "P6_3/mmc", "property": "lattice thermal conductivity", "of": {"temperature_K": 300}, "method": {"name": "the phonons' Boltzmann equation with three-phonon, four-phonon and isotope scattering but none by electrons or spins, and wave-like tunnelling between branches, on forces from r²SCAN", "program": "The DFT code, phono3py 4.13 and FourPhonon 1.3, with our own scripts for the force constants", "known_error": "In our test on six metals, against the lattice's part in published calculations that have the electrons' scattering, three came within 15% and three were about 2 to 4 times too high, and four carbides and nitrides that we checked for their high values were 4 to 9 times too high."}, "notes": ["The conductivity is a mean over directions, for the perfect lattice as it is at 0 K, whether or not that survives to this temperature.", "The force constants were fitted to the forces in 48 randomly displaced supercells, without the long-range forces of Born charges, which need a gap.", "In r²SCAN the crystal has no gap, or one of under 0.1 eV. Heat that electrons carry, which is most of a good metal's, is left out, and so is their scattering of phonons. In our test, InAs, InSb and black phosphorus, whose calculated gaps are under 0.1 eV, came within 13% of their measured conductivities. Cu, TiC and θ-TaN came within 15% of the lattice's part in published calculations that have that scattering, but W was 4 times as high. Al was about 2 to 3.5 times as high as published even without it. TiN, HfN, TaC and NbC, which were checked for their high values, were 4 to 9 times as high as published lattice parts.", "The strongest bonds set the cubic forces' share, which says little of a loosely held atom.", "The carriers' medians are weighted by the heat that each mode carries, and that of the free path needn't be the product of the other two. These medians follow whichever modes still carry the heat, so more scattering can raise them.", "Branches are counted from the lowest at each wavevector.", "The phonons' mesh has 1,859 wavevectors, and a listed mode's share of the heat is that of all its equivalent wavevectors together. The modes nearest Γ also stand for the longer waves that the mesh misses, so their shares, and those of the lowest frequencies, depend on the mesh.", "Tunnelling between branches is in the conductivity, and is left out of the shares of the heat and of the medians. Tunnelling isn't calculated again for any figure in grains, with one isotope or without four-phonon scattering.", "The grains' walls are taken to scatter every phonon.", "The heat capacity and the diffusivity too are the vibrations' alone.", "The supercells' electrons are smeared by 0.2 eV, which weakens any anomaly that comes from the Fermi surface.", "Wavevectors q are in the reciprocal axes of the conventional cell.", "The remaining notes are on the crystal's structure and ground state.", "A real form can lie above another if it is made at high pressure or temperature. DFT can also misrank two forms, as r²SCAN puts rutile above anatase, and hcp Co above bcc.", "A non-collinear magnetic order, of which none was calculated, may be lower.", "r²SCAN can give a metal moments that are too large, or that the real one lacks, and can choose the wrong order.", "r²SCAN's large moments on Mn made several metals' volumes over 5% too large in our tests."], "caution": "Some of these results are doubtful; see the notes after them.", "structure": {"cell": {"a": 4.326, "c": 5.338}, "sites": [["Mn", "2a", 0, 0, 0], ["Mn", "2c", "1/3", "2/3", 0.25], ["Ge", "2d", "1/3", "2/3", 0.75]], "relaxed_in": "r²SCAN", "starting_structure": "a calculated one from the Materials Project"}, "values": {"conductivity_W_per_m_K": 4.6, "conductivity_by_axis_W_per_m_K": {"a": 3.7, "b": 3.7, "c": 6.5}, "isotopically_pure_conductivity_W_per_m_K": 4.7, "conductivity_in_100_nm_grains_W_per_m_K": 4.0, "lattice_thermal_diffusivity_mm2_per_s": 1.7, "isochoric_heat_capacity_MJ_per_m3_K": 2.71, "heat_carriers": {"median_free_path_nm": 7.3, "median_speed_km_per_s": 2.4, "median_lifetime_ps": 3.1, "percent_of_heat_capacity_that_carries_half_the_heat": 4.9}, "frequency_below_which_heat_is_carried_cm-1": {"50%": 100, "90%": 194}, "percent_of_heat_by_frequency_cm-1": {"0 to 25": 4, "25 to 50": 17, "50 to 75": 15, "75 to 100": 13, "100 to 125": 12, "125 to 150": 14, "150 to 175": 9, "175 to 200": 7, "200 to 225": 4, "over 225": 4}, "percent_of_heat_by_branch": {"1": 13, "2": 16, "3": 18, "4": 4, "5": 9, "6": 8, "7 to 18": 31}, "modes_that_carry_the_most_heat": [{"branch": 3, "at": "q = (1/13, 0, 0)", "equivalent_wavevectors": 6, "frequency_cm-1": 34, "speed_km_per_s": 5.0, "lifetime_ps": 20, "percent_of_heat": 3.3}, {"branch": 3, "at": "q = (1/13, 0, 1/11)", "equivalent_wavevectors": 12, "frequency_cm-1": 40, "speed_km_per_s": 4.4, "lifetime_ps": 14, "percent_of_heat": 3.0}, {"branch": 2, "at": "q = (1/13, 0, 0)", "equivalent_wavevectors": 6, "frequency_cm-1": 18, "speed_km_per_s": 2.5, "lifetime_ps": 40, "percent_of_heat": 1.7}, {"branch": 2, "at": "q = (1/13, 0, 1/11)", "equivalent_wavevectors": 12, "frequency_cm-1": 30, "speed_km_per_s": 3.4, "lifetime_ps": 13, "percent_of_heat": 1.6}, {"branch": 1, "at": "q = (1/13, 0, 1/11)", "equivalent_wavevectors": 12, "frequency_cm-1": 20, "speed_km_per_s": 2.4, "lifetime_ps": 19, "percent_of_heat": 1.2}, {"branch": 3, "at": "q = (1/13, 0, 2/11)", "equivalent_wavevectors": 12, "frequency_cm-1": 61, "speed_km_per_s": 4.5, "lifetime_ps": 5.5, "percent_of_heat": 1.0}, {"branch": 3, "at": "q = (1/13, 1/13, 1/11)", "equivalent_wavevectors": 12, "frequency_cm-1": 61, "speed_km_per_s": 4.5, "lifetime_ps": 5.5, "percent_of_heat": 1.0}, {"branch": 3, "at": "q = (2/13, 0, 1/11)", "equivalent_wavevectors": 12, "frequency_cm-1": 70, "speed_km_per_s": 4.6, "lifetime_ps": 5.4, "percent_of_heat": 1.0}], "heat_capacity_weighted_anharmonic_linewidth_percent_of_frequency": 1.9, "cubic_forces_at_classical_thermal_displacements_percent_of_harmonic": 19, "four_phonon_percent_of_heat_carrying_phonons_scattering": 9, "tunnelling_percent_of_conductivity": 5}, "ground_state": {"method": "r²SCAN", "program": "dft", "energy_above_hull_meV_per_atom": 29, "magnetic_order": "antiferromagnetic"}, "notes_on_the_results": {"notes": ["The forces are those of the antiferromagnetic state that was calculated, at 0 K. Its spins then have less symmetry than the crystal, so the fit averages the force constants over their domains, and misses the harmonic forces by 8.3%. Heat that the spins carry is left out, and so is their scattering of phonons. That scattering would lower the lattice's part, above all where the spins are disordered.", "The conductivity would be 11% higher without four-phonon scattering, and 3% lower in the relaxation-time approximation.", "Our own correction for the longest sound waves, which phono3py's mesh samples poorly, gives 6% of the conductivity.", "A separate calculation of its harmonic spectrum, by frozen waves, found no imaginary mode at its own wavevectors.", "The remaining notes are on the crystal's structure and ground state.", "Another structure of this formula, one built by analogy with a form of Ni₂Ge, in space group Pnma, lies 15 meV per atom below the crystal.", "In its magnetic order, a distortion strains the crystal by up to 0.7% and shifts atoms by up to 0.03 Å, which is averaged out in the structure that is given."]}, "run_times": {"this_property": ["Drawing of randomly displaced supercells: 1 s on 4 vCPUs (AMD EPYC).", "r²SCAN single point, 52 runs (spin-polarised): from 2.1 min (36 atoms, 36 k-points) to 57 min (60 atoms, 4×4×4 k-mesh) on 16 vCPUs (AMD EPYC), summing to 7.7 h.", "phono3py and FourPhonon, phonon Boltzmann transport with three-phonon scattering and randomly sampled four-phonon processes, after a fit of force constants to given forces (6 atoms, 1,859 three-phonon q-points): 2.0 min on 16 vCPUs (AMD EPYC).", "Together these used 124 vCPU-hours."]}}